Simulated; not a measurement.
{"formula": "Rb3MoF6", "space_group": "P2_1/c", "property": "Bader charges", "method": {"name": "r²SCAN+U (U = 2.7 eV on Mo), with Bader's analysis of the density", "program": "our DFT code", "known_error": "In our tests on over 100 crystals, our DFT code's and VASP's mean charges of an element differed by 0.01 e in the median, and by about 0.3 e at most, in perchlorates, where our DFT code's match a calculation with all the electrons."}, "notes": ["A Bader charge is not an oxidation state: in a salt it's usually smaller, and in an alloy it also counts how the atoms share the space.", "Our own script averages the atoms' charges, and gives any maximum of the density on a bond between two like atoms of a non-metal or metalloid to those atoms.", "The remaining notes are on the crystal's structure and ground state.", "The gap in r²SCAN+U may be too narrow, but a U on Mo or W can also open a gap in a crystal that is really a metal.", "r²SCAN+U can choose the wrong magnetic order, or give one to a crystal that really has none."], "caution": "The crystal's structure or ground state is in some doubt; see the notes after the results.", "structure": {"cell": {"a": 6.426, "b": 6.676, "c": 11.18, "beta": 125.03}, "sites": [["Rb", "2a", 0, 0, 0], ["Rb", "4e", 0.2335, 0.0501, 0.7487], ["Mo", "2d", 0.5, 0, 0.5], ["F", "4e", 0.1979, 0.1738, 0.4578], ["F", "4e", 0.2745, 0.746, 0.4408], ["F", "4e", 0.3814, 0.0428, 0.2863]], "relaxed_in": "r²SCAN+U (U = 2.7 eV on Mo)", "starting_structure": "a calculated one from the Alexandria database"}, "values": {"mean_charges_e": {"Rb": 0.91, "Mo": 2.15, "F": -0.81}, "mean_basin_volumes_Å3": {"Rb": 26.4, "Mo": 12.9, "F": 17.2}}, "ground_state": {"method": "r²SCAN+U", "program": "our DFT code", "energy_above_hull_meV_per_atom": 0, "magnetic_order": "ferromagnetic", "kind_of_order_is_decided_in_this_method": false}, "notes_on_the_results": {"notes": ["The remaining notes are on the crystal's structure and ground state.", "The magnetic order is undecided, since the lowest states are too close to rank with confidence.", "The gap depends on the order: in r²SCAN+U and on the same k-points, another state, with opposed spins and no net moment, has a gap that is 0.09 eV wider."]}, "run_times": {"this_property": ["Our DFT code, r²SCAN+U single point with Bader charges (20 atoms, 100 k-points, spin-polarised): 45 s on 16 vCPUs (Intel Xeon)."]}}